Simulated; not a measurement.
{"formula": "La2CoO4", "space_group": "I4/mmm", "property": "band gap", "method": {"name": "HSE06, without phonons or spin–orbit coupling", "program": "dft", "known_error": "In our tests on 44 magnetic insulators of 3d metals, HSE06 missed the measured gap, mostly an edge of absorption, by 0.7 eV on average, and was usually too wide."}, "notes": ["Whether the gap is direct is judged in the zone of the magnetic cell, which is twice as large as the crystal's primitive cell and folds its bands.", "The remaining notes are on the crystal's structure and ground state.", "A real form can lie above another if it is made at high pressure or temperature. DFT can also misrank two forms, as r²SCAN puts rutile above anatase, and hcp Co above bcc.", "r²SCAN+U can choose the wrong magnetic order, or give one to a crystal that really has none."], "caution": "The crystal's structure or ground state is in some doubt; see the notes after the results.", "values": {"band_gap_eV": 2.21, "gap_type": "direct", "least_direct_gap_eV": 2.21, "sizes_of_the_largest_moments_within_atomic_spheres_μB": {"Co": 2.48}}, "measured": ["Measured on La2CoO4 (Cmce): ordered moment 2.9 μB (for Co).", "Measured on La2CoO4 (phase not stated): ordered moment 2.9 μB (single crystal, for Co, same in both magnetic phases, not corrected for zero-point reduction, neutron diffraction)."], "structure": {"cell": {"a": 3.885, "c": 12.712}, "sites": [["La", "4e", 0, 0, 0.3623], ["Co", "2a", 0, 0, 0], ["O", "4c", 0, 0.5, 0], ["O", "4e", 0, 0, 0.1811]], "relaxed_in": "r²SCAN+U (U = 2.3 eV on Co)", "starting_structure": "a calculated one from the Materials Project"}, "ground_state": {"method": "r²SCAN+U", "program": "dft", "energy_above_hull_meV_per_atom": 26, "band_gap_eV": 1.38, "magnetic_order": "antiferromagnetic"}, "notes_on_the_results": {"notes": ["The remaining notes are on the crystal's structure and ground state.", "Another structure of this formula, one from the Materials Project in space group Cmce, lies 13 meV per atom below the crystal."]}, "run_times": {"this_property": ["HSE06 single point with band energies (14 atoms, 36 k-points, bands at 3 k-points, spin-polarised): 28 s on 16 vCPUs (AMD EPYC)."]}}